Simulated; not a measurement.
{"formula": "CsRbCd2F6", "space_group": "P4/mmm", "property": "orbital make-up of the electronic states", "method": {"name": "r²SCAN, with Löwdin's projections of the states", "program": "our DFT code", "known_error": "In our tests on 61 crystals, our DFT code and VASP agreed within 0.05 eV on a centre and 1 point on a share nine times in ten, but another choice of orbitals often changes a share by 10 to 60% of itself, and typically moves a centre by 0.1 eV, or by 0.3 for an early metal's d and 0.7 for a metal's p."}, "notes": ["Our DFT code projects the states on free atoms' orbitals, made orthogonal by Löwdin's method, and our own script averages over energy, so counts and shares are approximate.", "A shell's centre is the mean energy of the middle 80% of its filled states, over all its element's atoms, and its marks are the means around their 10% and 90% points. Its count includes its share of the bonds, so a formally empty shell has one too.", "What a shell has below the lowest energy that is counted, as in the 2s bands of N, O and F, is left out, so its count can be short.", "In our tests against measurement (in arXiv:1505.05245 and arXiv:2007.11150), r²SCAN put the d states of Zn and Cd 1.6 to 3.2 eV too high.", "The shares of the highest filled and the lowest empty state are means over any states that are degenerate with them. Those within 0.3 eV can differ, since a flatter band nearby can outweigh that state.", "The empty d shell of Cs isn't projected on, so the other atoms' shares take in part of that weight.", "These states are calculated without spin–orbit coupling, which would split Cs 5p and Rb 4p.", "The remaining notes are on the crystal's structure and ground state.", "The gap of a halide in r²SCAN is typically 25 to 35% too narrow, by our tests."], "caution": "Some of these results are doubtful; see the notes after them.", "values": {"filled_shells": {"Cs 5p": {"electrons_per_atom": 6.0, "centre_eV": -5.38, "lower_mark_eV": -5.9, "upper_mark_eV": -4.1}, "Rb 4p": {"electrons_per_atom": 6.0, "centre_eV": -7.97, "lower_mark_eV": -8.0, "upper_mark_eV": -7.9}, "Cd 4d": {"electrons_per_atom": 9.9, "centre_eV": -5.23, "lower_mark_eV": -6.0, "upper_mark_eV": -2.8}, "F 2p": {"electrons_per_atom": 5.8, "centre_eV": -1.88, "lower_mark_eV": -4.3, "upper_mark_eV": -1.1}}, "shares_within_0.3_eV_of_the_valence_band_top_percent": {"F 2p": 74, "Cd 4d": 25, "the rest": 1}, "shares_within_0.3_eV_of_the_conduction_band_bottom_percent": {"F 2p": 2, "the rest": 98}, "shares_of_the_highest_filled_state_percent": {"F 2p": 74, "Cd 4d": 25}, "shares_of_the_lowest_empty_state_percent": {"the rest": 100}}, "structure": {"cell": {"a": 4.445, "c": 8.887}, "sites": [["Cs", "1a", 0, 0, 0], ["Rb", "1b", 0, 0, 0.5], ["Cd", "2h", 0.5, 0.5, 0.252], ["F", "1c", 0.5, 0.5, 0], ["F", "1d", 0.5, 0.5, 0.5], ["F", "4i", 0, 0.5, 0.257]], "relaxed_in": "r²SCAN", "starting_structure": "a calculated one, made by putting other elements into a structure from the Materials Project or the Crystallography Open Database and relaxing it with the learned potential PET-OMat"}, "ground_state": {"method": "r²SCAN", "program": "our DFT code", "energy_above_hull_meV_per_atom": 0, "magnetic_order": "none"}, "notes_on_the_results": {"notes": ["Energies are from the valence-band top, and states are counted down to −12 eV, or −17 for Cs 5p, Rb 4p and Cd 4d. A shell may have gaps between its marks, so its centre is a mean and needn't be a level. Weight in a distant band can pull a mark far out, and the centre too.", "Cs 5p nowhere holds most of the states, so it has no band of its own. The highest energy at which Rb 4p holds most of the states is −7.85 eV, and the next band begins 1.50 eV above that.", "The rest of the states lies in shells that aren't named, such as most elements' outer s, or in no orbital, as between the atoms. At the conduction-band bottom it is so large that the named shells are a poor description. Most metals' empty p shells aren't projected on, so their neighbours' counts and shares take in part of that weight."]}, "run_times": {"this_property": ["Our DFT code, r²SCAN single point with density of states (10 atoms, 108 k-points, 1,183-point k-mesh for the density of states): 26 s on 16 vCPUs (Intel Xeon)."]}}